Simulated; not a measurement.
{"formula": "SrTi4O8", "space_group": "P-1", "property": "a calculation that gave no result", "of": {"calculation": "the phonons' Boltzmann equation", "settings": {"functional": "r2SCAN+U", "temperature": 300, "grain": 100}}, "method": {"name": "the phonons' Boltzmann equation, for the crystal as relaxed in r²SCAN+U (U = 1.4 eV on Ti)", "program": "dft"}, "notes": ["Those differ slightly, which adds to the error of any difference between the runs, and can by itself fail a check.", "The remaining notes are on the crystal's structure and ground state.", "r²SCAN+U can choose the wrong magnetic order, or give one to a crystal that really has none.", "A U can give moments to a compound with one d electron that really has none, as it does the metal SrVO₃, and VO₂, whose ions really pair.", "With a U, an order of the d orbitals can distort a crystal far more than it really does."], "structure": {"cell": {"a": 6.006, "b": 6.022, "c": 6.625, "alpha": 63.21, "beta": 78.73, "gamma": 60.62}, "sites": [["Sr", "1a", 0, 0, 0], ["Ti", "2i", 0.0101, 0.7191, 0.553], ["Ti", "2i", 0.4984, 0.2485, 0.5053], ["O", "2i", 0.155, 0.3245, 0.6807], ["O", "2i", 0.1575, 0.8432, 0.6777], ["O", "2i", 0.3058, 0.6842, 0.342], ["O", "2i", 0.319, 0.1868, 0.328]], "relaxed_in": "r²SCAN+U (U = 1.4 eV on Ti)", "starting_structure": "a calculated one from the Alexandria database"}, "ground_state": {"method": "r²SCAN+U", "program": "dft", "energy_above_hull_meV_per_atom": 78, "magnetic_order": "antiferromagnetic"}, "notes_on_the_results": {"notes": ["The conductivity isn't settled, since in 1 of the first 2 pairs of displaced supercells the electrons settled with other magnetic moments than the crystal's at rest.", "The remaining notes are on the crystal's structure and ground state.", "The crystal's relaxation began in space group C2/m with 13 atoms in the primitive cell, and didn't keep that symmetry.", "Against the structure on which the magnetic orders were first compared, the lowest one's relaxation shifts atoms by up to 0.07 Å."]}, "run_times": {"this_calculation": ["Drawing of randomly displaced supercells: 3 s on 4 vCPUs (Intel Xeon).", "r²SCAN+U single point, with its SCF unconverged (130 atoms, 6 k-points, spin-polarised): 31 min on 16 vCPUs (AMD EPYC).", "r²SCAN+U single point (130 atoms, 6 k-points, spin-polarised): 42 min on 32 vCPUs (AMD EPYC).", "r²SCAN+U single point, 3 runs (spin-polarised): from 2.1 min (78 atoms, 2×2×2 k-mesh) to 13 min (130 atoms, 6 k-points) on 16 vCPUs, summing to 17 min.", "Together these used 35 vCPU-hours."]}}